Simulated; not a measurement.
{"molecule": "WCl3Br", "what": "The cross section and rate for the ionisation of bromotrichlorotungsten by electrons, with its polarisability, in the gas", "formula": "BrCl3W", "about": "Each species is calculated as one molecule in vacuum, in its lowest form found. Molecules are chosen to fill series, and some have never been made.", "series": ["The ions of MCl3Br, in the gas", "The ions of WCl3X, in the gas", "The ions of WClₙBr, in the gas", "The ions of WCl₄₋ₙBrₙ, in the gas", "The ions of WCl3Brₙ, in the gas"], "method": {"structure": "The lowest form found of the neutral, a triplet, from starts that the learned potential OrbMol-v2 proposed. It was relaxed in ωB97X-D3(BJ), in PySCF.", "cross_section": "The binary-encounter-Bethe (BEB) model of Kim and Rudd (Phys. Rev. A 50, 3954), a formula with no fitted constant, on the binding and kinetic energies of Hartree–Fock orbitals from PySCF 2.15.1. Those are in def2-TZVP. The level with the largest share (88%) of the orbital that ωB97X-D3(BJ)'s ion lacks is moved to ωB97M-V's vertical ionisation energy, as is any that lies above that, and the others keep Hartree–Fock's energies, which are often too deep. The rates depend strongly on those levels, so they're rougher than the peak. It's the total over all the ions that a collision gives, but leaves out excitation followed by autoionisation. Orbitals of like energies are listed together. Atoms beyond Ne have that basis uncontracted, and SBKJC core potentials, after Huo and Kim (Chem. Phys. Lett. 319, 576). Ionisation from those cores is left out.", "on_G₀W₀'s_levels": "The same sum, on ωB97X-D3(BJ)'s orbitals in that basis, with their binding energies from PySCF's G₀W₀ (density-fitted, by analytic continuation), and with no level moved. Each estimates a band of the photoelectron spectrum, without spin–orbit coupling, though beyond about 20 eV a real band often breaks up into satellites. Levels that DFT puts deeper than 40 eV only keep DFT's energies, and are marked so. A level's make-up is Löwdin's, in the free atoms' orbitals. Each spin has levels of its own, which only roughly stand for the ion's multiplets.", "dipole_and_polarisability": "ωB97M-V without its VV10 term, in PySCF, with all electrons in x2c-TZVPPall and diffuse functions. The polarisability is the electronic part alone, from the dipole in small static fields."}, "checks_against_measurements": ["On 1 measured peak cross section of a transition metal's compound, BEB on Hartree–Fock's levels is off by 0.30 Å² (2.0%), but that is too few to judge. BEB on G₀W₀'s levels is off by 9.7%.", "The rates, and the cross sections away from the peak, aren't checked.", "On 23 measured first photoelectron bands of transition metals' compounds (mostly closed shells), G₀W₀ is off by a mean of 0.25 eV (2.6%) and at most 0.7 eV, which passes the limit of 5% that was set beforehand. Their deeper levels aren't checked.", "On 16 measured polarisabilities (of hydrides, halides, three metallocenes and OsO4), ωB97M-V is off by a mean of 0.31 Å³ (3.6%), which passes the limit of 6% that was set beforehand, as do its trends. It had no case like this one, so this counts as unchecked."], "vertical_ionisation_energy_eV": {"ωB97M-V": 8.41, "PBE0-D3(BJ)": 8.24, "r²SCAN-D4": 8.07, "B2GP-PLYP-D3(BJ)": 8.05, "CCSD(T)": 8.19}, "Hartree–Fock_orbitals_[binding_eV,kinetic_eV,electrons]": [[10.4, 39.1, 2, "moved to the ionisation energy"], [12.0, 19.5, 2], [12.5, 21.9, 2], [12.9, 24.0, 1], [13.2, 24.1, 1], [13.6, 21.6, 3], [13.9, 22.5, 4], [14.2, 21.9, 2], [14.5, 23.5, 1], [15.2, 27.9, 4], [15.7, 23.5, 2], [16.2, 31.4, 2], [28.5, 14.3, 2], [30.1, 15.8, 6], [55.1, 50.2, 3], [58.5, 49.5, 3], [95.9, 37.0, 1], [98.3, 36.4, 1]], "BEB_cross_section_Å²": {"10 eV": 0.282, "12 eV": 0.632, "15 eV": 2.15, "20 eV": 6.42, "30 eV": 11.9, "50 eV": 16.1, "70 eV": 16.8, "100 eV": 16.2, "200 eV": 12.6, "500 eV": 7.28, "1000 eV": 4.38}, "its_peak": {"eV": 70, "Å²": 16.8}, "BEB_rate_coefficient_for_Maxwellian_electrons_m³_per_s": {"kT = 2 eV": {"value": 4.5e-16, "with_the_methods'_highest_and_lowest_ionisation_energies": [4.5e-16, 5.3e-16]}, "kT = 3 eV": {"value": 3.4e-15, "with_the_methods'_highest_and_lowest_ionisation_energies": [3.4e-15, 3.8e-15]}, "kT = 5 eV": {"value": 2.3e-14, "with_the_methods'_highest_and_lowest_ionisation_energies": [2.3e-14, 2.4e-14]}, "kT = 10 eV": {"value": 1.2e-13, "with_the_methods'_highest_and_lowest_ionisation_energies": [1.2e-13, 1.2e-13]}}, "on_G₀W₀'s_levels": {"G₀W₀_levels_[binding_eV,kinetic_eV,electrons,make-up]": [[8.3, 43.0, 2, "52% W 5d, 31% Cl 3p"], [11.3, 20.4, 2, "69% Br 4p, 29% Cl 3p"], [11.6, 21.2, 2, "62% Br 4p, 35% Cl 3p"], [12.0, 24.3, 1, "100% Cl 3p"], [12.2, 24.4, 1, "100% Cl 3p"], [12.7, 21.9, 5, "79% Cl 3p"], [12.8, 22.3, 1, "63% Cl 3p, 33% Br 4p"], [13.1, 22.6, 2, "76% Cl 3p"], [13.1, 24.1, 1, "46% Br 4p, 26% Cl 3p"], [13.4, 24.6, 1, "38% Br 4p, 32% Cl 3p"], [13.9, 27.9, 6, "65% Cl 3p, 29% W 5d"], [14.5, 23.5, 2, "76% Cl 3p"], [24.4, 14.6, 2, "90% Br 4s"], [25.2, 16.0, 5, "91% Cl 3s"], [25.5, 14.8, 1, "83% Cl 3s"], [50.3, 50.0, 3, "98% W 5p", "DFT's"], [51.7, 49.7, 3, "98% W 5p", "DFT's"], [86.7, 37.2, 2, "98% W 5s", "DFT's"]], "BEB_cross_section_Å²": {"10 eV": 0.28, "12 eV": 0.749, "15 eV": 3.32, "20 eV": 8.32, "30 eV": 14.5, "50 eV": 18.9, "70 eV": 19.5, "100 eV": 18.5, "200 eV": 14.2, "500 eV": 8.12, "1000 eV": 4.86}, "its_peak": {"eV": 66, "Å²": 19.5}, "BEB_rate_coefficient_for_Maxwellian_electrons_m³_per_s": {"kT = 2 eV": 5.8e-16, "kT = 3 eV": 4.6e-15, "kT = 5 eV": 2.9e-14, "kT = 10 eV": 1.5e-13}, "agreement": "Its first level, at 8.35 eV, is 1% below ωB97M-V's vertical ionisation energy. Its peak is 16% above that on Hartree–Fock's levels, and its rate at kT = 3 eV is 32% above theirs."}, "in_ωB97M-V": {"dipole_moment_D": 0.02, "mean_polarisability_Å³": 16.5}, "atoms_in_ωB97X-D3(BJ)_Å": "W 0.000 0.000 0.000; Cl 0.454 -2.052 -0.783; Cl -2.190 0.198 0.440; Cl 0.639 1.560 -1.479; Br 1.215 0.326 2.024", "run_times": ["ωB97X-D3(BJ) relaxations of a neutral species, with its vibrations, and its single points in four functionals and with spin–orbit coupling, and its ions at that structure, its Hartree–Fock orbitals and its dipole in small fields, in PySCF (5 atoms): 2,256 s on 8 vCPUs (Intel Xeon).", "ωB97X-D3(BJ) single points of a neutral and its cation, with the neutral's Hartree–Fock orbitals and G0W0 levels, in PySCF (5 atoms): 184 s on 4 vCPUs (Intel Xeon)."]}